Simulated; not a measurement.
{"formula": "ZrTi5", "space_group": "C2/c", "property": "Bader charges", "method": {"name": "r²SCAN, with Bader's analysis of an all-electron density by linearised augmented plane waves (LAPW), on the structure that was relaxed by PAW", "program": "The DFT code, after a first analysis in the DFT code", "known_error": "LAPW is used since a first analysis by PAW showed a very flat density between the atoms. There a small change of the density can create, remove or multiply the electrons outside the atoms, and the DFT code warns that even a small error or strain can change an atom's charge by over 1 e. We give no figure for LAPW's own error, and these values are for one functional, one volume and one k-mesh, and for its default basis. A larger basis can still change or remove a faint maximum."}, "notes": ["Sites are numbered by element in the order of the structure's list, and are given only where an element's atoms differ by 0.05 e or more.", "A Bader charge is not an oxidation state: in a salt it's usually smaller, and in an alloy it also counts how the atoms share the space.", "Our own script averages the atoms' charges, and gives any maximum of the density on a bond between two like atoms of a non-metal or metalloid to those atoms.", "Electrons between the atoms, as in an electride, count as an atom's unless the density has a maximum there."], "caution": "The crystal's structure or ground state is in some doubt; see the notes after the results.", "structure": {"cell": {"a": 7.397, "b": 8.142, "c": 7.373, "beta": 100.89}, "sites": [["Zr", "4e", 0, 0.0836, 0.25], ["Ti", "4e", 0, 0.423, 0.25], ["Ti", "8f", 0.1244, 0.2522, 0.6261], ["Ti", "8f", 0.2391, 0.4136, 1.0018]], "relaxed_in": "r²SCAN", "starting_structure": "a calculated one from the Open Quantum Materials Database"}, "values": {"mean_charges_e": {"Zr": -0.4, "Ti": 0.08}, "charges_of_unlike_sites_e": {"Ti1": -0.27, "Ti2": 0.6, "Ti3": -0.26}, "mean_basin_volumes_Å3": {"Zr": 23.2, "Ti": 17.2}}, "ground_state": {"method": "r²SCAN", "program": "dft", "energy_above_hull_meV_per_atom": 28, "magnetic_order": "ferrimagnetic", "kind_of_order_is_decided_in_this_method": false}, "notes_on_the_results": {"notes": ["LAPW finds no maxima of the density that belong to no atom, but a small change of the density could create some.", "A run by PAW on the same build, with a cutoff of 700 eV, has no electrons outside the atoms, and the same charges within 0.01 e.", "The LAPW run was spin-polarised, and its cell of 12 atoms ended with an absolute magnetisation of 6.86 μB, for the first analysis's 6.70.", "The remaining notes are on the crystal's structure and ground state.", "The magnetic order is undecided, since the lowest states are too close to rank with confidence. DFT often gives a metal weak moments that the real one lacks, so this one's may not be real."]}, "run_times": {"this_property": ["r²SCAN single point with Bader charges (12 atoms, 432 k-points, spin-polarised): 78 s on 16 vCPUs (AMD EPYC).", "r²SCAN all-electron LAPW single point with Bader charges (12 atoms, 432 k-points, spin-polarised): 15 min on 4 vCPUs (Intel Xeon).", "r²SCAN single point with Bader charges (12 atoms, 432 k-points, spin-polarised, 700 eV cutoff): 4.0 min on 4 vCPUs (Intel Xeon).", "Together these used 99 vCPU-minutes."]}}